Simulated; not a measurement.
{"title": "HF turning OH into H₂O, on hydroxylated tetragonal SrTiO₃(001), SrO-ended, with 3.3 OH that bridge two Sr and 3.3 lattice OH per nm², with its F going to Ti", "sort": "an anion's removal by an acid", "process": "chemical etching, by neutral molecules or atoms in a vacuum, with no ions, light or solvent", "equation": "*Ti + *OH + HF(g) → *Ti–F + H₂O(g)", "notation": "A star marks an atom that is bound to the rest of the solid, a dot a dangling bond, and (g) one molecule or atom in the gas.", "surface": "hydroxylated tetragonal SrTiO₃(001), SrO-ended, with 3.3 OH that bridge two Sr and 3.3 lattice OH per nm².", "molecules": ["HF, hydrogen fluoride"], "series": [{"series": "A molecule parts over two of the surface's atoms (the proton's relay: none; the surface: hydroxylated tetragonal SrTiO₃(001), SrO-ended, with 3.3 OH that bridge two Sr and 3.3 lattice OH per nm²; the atoms to which its halves are drawn: Ti and OH)", "what_changes": "the etchant", "here": "HF"}, {"series": "A molecule parts over two of the surface's atoms (the etchant: HF; the surface: hydroxylated tetragonal SrTiO₃(001), SrO-ended, with 3.3 OH that bridge two Sr and 3.3 lattice OH per nm²; the atoms to which its halves are drawn: Ti and OH)", "what_changes": "the proton's relay", "here": "none"}, {"series": "A molecule parts over two of the surface's atoms (the etchant: HF; the proton's relay: none; the atoms to which its halves are drawn: a cation and OH)", "what_changes": "the surface and its site", "here": "hydroxylated tetragonal SrTiO₃(001), SrO-ended, with 3.3 OH that bridge two Sr and 3.3 lattice OH per nm²; Ti and OH"}], "method": {"slab": "The slab was cut from the bulk crystal, with 5 planes, of which the lowest 2 are held. Water was split on it, at places that were sought with the learned potential PET-MAD and ranked in r²SCAN+rVV10. Its back has the same ending, which is held too. For this record DFT relaxed all but the 52 held atoms of the slab's 120 (Sr₂₄Ti₁₆H₁₆O₆₄), in a periodic cell of 11.00 by 11.00 Å at 90° (1.21 nm²) that is 25 Å high.", "dft": "Plane-wave PAW DFT in our DFT code, with a cutoff of 570 eV (around which the plane waves fade out), a 2×2 mesh of k-points shifted from Γ by 0.5 and 0.5 of a step, Gaussian smearing of 0.01 eV and a dipole correction. Each gas is one molecule in a box, at the same cutoff. Structures were converged on r²SCAN+rVV10's own forces, to 0.03 eV/Å unless a doubt says otherwise, by our optimiser, in which a learned potential only chooses the next point. Each energy is then a single point with a search for lower electronic states, magnetic ones included. The values in HSE06-D3(BJ), rev-vdW-DF2, RPBE and ωB97M-V are such single points on r²SCAN+rVV10's structures, and not those methods' own minima or saddles. RPBE has no dispersion term, so can put a state that dispersion binds, as it does a large adsorbed molecule, far too high. The values on a finer k-mesh are single points on the same structures. VASP 6.6.1 repeated r²SCAN+rVV10's single points, with its own PAW datasets and a cutoff of 600 eV.", "search": "Paths were searched with the potential PET-MAD (PET-MAD-S 1.6, learned from r²SCAN without spin), with D3(BJ) added. From 2 choices of reacting atoms it relaxed 240 poses with the bonds half made, tried to climb from 2 of them to saddles, and drove the bonds from 78 other starts, and found 0 paths. The choices were of these sorts: over two atoms that aren't bonded; over two bonded atoms. A path, or another reaction altogether, may exist. Beside those counts, a second search from 22 new starts, with another learned potential, offered DFT no further path. The lowest product was also sought by a second search, from new starts.", "zero_point_terms": "They are harmonic, from the vibrations of 14 atoms at and around the reacting bonds, with all the others held."}, "known_errors": ["This sort of step hasn't been checked against measurements. Where 17 saddles from the same search were set against experiments, mostly for small molecules on silicon and metals, r²SCAN+rVV10's energy from the gas was off by 0.38 eV on average (70% of their mean size), and too low in 16.", "In a random 44 steps with a whole barrier, a harder search from another seed moved that by a mean 0.04 eV (3%), and lowered no highest saddle by over 0.05 eV, but in two it found only a barrier 0.3 or 0.5 eV (5 or 48%) higher. Of eight with a partial or stray path, it lowered one by 1.05 eV (75% of those barriers' mean). Of 11 with no barrier, it gave a saddle in one. ", "Energies are electronic ones, extrapolated to no smearing, with no zero-point, thermal or entropy terms and no spin–orbit coupling. They hold for this slab and coverage, and the slab's size wasn't varied for this case."], "doubts": ["Some of these results are doubtful; see the notes after them."], "reacting_bonds": {"mechanism_searched": "The molecule's F goes to Ti. Its H goes to OH, which leaves as H₂O.", "where_the_product's_search_began": "over two bonded atoms", "bonds_to_form": ["Ti73–F121", "O106–H122"], "bonds_to_break": ["F121–H122"], "bonds_free_to_break_or_stay": ["O106–Ti73", "O106–Sr98", "O106–Sr101"]}, "outcome": "No path for this step was found, so the barrier is unknown. The search ended thus: “The search with the potential found no path.” The product is the lowest that a separate search with the potential found, relaxed by DFT.", "values": [{"quantity": "barrier", "definition": "No path was found.", "eV": null}, {"quantity": "reaction energy", "definition": "The energy of the products apart less that of the reactants apart. It's negative where the step releases energy.", "eV": {"r²SCAN+rVV10": -0.31, "HSE06-D3(BJ)": -0.22, "rev-vdW-DF2": -0.3, "RPBE": -0.55, "ωB97M-V": -0.31, "r²SCAN+rVV10 on a finer k-mesh": -0.31, "r²SCAN+rVV10 in VASP": -0.31}, "agreement": "The slab's 4 methods with dispersion agree on the sign, and span 0.09 eV, or 29% of r²SCAN+rVV10's value. RPBE, without dispersion, has the same sign as r²SCAN+rVV10.", "zero_point_term_to_add_eV": {"r²SCAN+rVV10": 0.01}}], "states": {"about": "All of these are r²SCAN+rVV10's, unless a key names another method. An atom's number is its place in the cell, and a bonded neighbour is any atom within about 1.3 times the sum of the covalent radii, which at a saddle can be a mere contact. Stiff vibrations are the harmonic ones above 1300 cm⁻¹, of the atoms around the reacting bonds alone. A slab's gap and edges are those of the whole thin slab at its k-points, surface states and underside included, so they aren't the material's own. Those points omit Γ, so they can overstate even the slab's gap, and serve only to compare states. Where a molecule has no bound empty level, its LUMO is a state of its box. The dipole is the whole cell's, and is positive where its positive end is on top.", "in_order": [{"state": "the surface before the step", "is": "a minimum", "lengths_Å": {"O106–Ti73": 2.09, "O106–Sr98": 2.55, "O106–Sr101": 2.55}, "stiff_vibrations_per_cm": [2689, 2694, 2793], "bonded_neighbours_Å": {"Ti73": "O71 1.92, O59 1.93, O89 1.94, O84 1.94, O81 1.95, O106 2.09", "Sr98": "8 O at 2.53 to 2.93", "Sr101": "8 O at 2.54 to 2.92", "O106": "H112 1.01, Ti73 2.09, Sr101 2.55, Sr98 2.55"}, "bader_charges_e": {"Ti73": 2.34, "Sr98": 1.63, "Sr101": 1.63, "O106": -1.4}, "gap_eV": {"r²SCAN+rVV10": 2.67, "HSE06-D3(BJ)": 3.81}, "band_edges_from_the_vacuum_eV": {"r²SCAN+rVV10": {"highest_filled": -4.85, "lowest_empty": -2.18}, "HSE06-D3(BJ)": {"highest_filled": -5.55, "lowest_empty": -1.74}}, "dipole_e_Å": 0.0}, {"state": "the arriving gas", "is": "a molecule of HF", "lengths_Å": {"F121–H122": 0.92}, "stiff_vibrations_per_cm": [4095], "bonded_neighbours_Å": {"F121": "H122 0.92", "H122": "F121 0.92"}, "bader_charges_e": {"F121": -0.72, "H122": 0.72}, "homo_lumo_gap_eV": {"r²SCAN+rVV10": 9.73, "HSE06-D3(BJ)": 10.74}}, {"state": "the surface after the step", "is": "a minimum", "lengths_Å": {"Ti73–F121": 2.12}, "stiff_vibrations_per_cm": [2695, 2704], "bonded_neighbours_Å": {"Ti73": "O59 1.87, O71 1.92, O81 1.93, O89 1.94, O84 1.94, F121 2.12", "Sr98": "O92 2.52, O114 2.53, O94 2.54, O77 2.66, O84 2.72, O96 2.82, O71 2.94, F121 2.54", "Sr101": "O91 2.52, O113 2.53, O94 2.54, O79 2.65, O81 2.71, O93 2.83, O71 2.94, F121 2.54", "F121": "Ti73 2.12, Sr98 2.54, Sr101 2.54, Sr104 3.09, Sr100 3.10"}, "bader_charges_e": {"Ti73": 2.33, "Sr98": 1.64, "Sr101": 1.64, "F121": -0.84}, "gap_eV": {"r²SCAN+rVV10": 2.64, "HSE06-D3(BJ)": 3.78}, "band_edges_from_the_vacuum_eV": {"r²SCAN+rVV10": {"highest_filled": -5.12, "lowest_empty": -2.49}, "HSE06-D3(BJ)": {"highest_filled": -5.83, "lowest_empty": -2.04}}, "dipole_e_Å": -0.2, "other_bonds_since_the_reactants": "Sr98–F121, Sr100–F121, Sr101–F121 and Sr104–F121 formed"}, {"state": "the leaving gas", "is": "a molecule of H₂O", "lengths_Å": {"O106–H122": 0.96}, "stiff_vibrations_per_cm": [1643, 3812, 3913], "bonded_neighbours_Å": {"O106": "H122 0.96, H112 0.96", "H122": "O106 0.96"}, "bader_charges_e": {"O106": -1.14, "H122": 0.57}, "homo_lumo_gap_eV": {"r²SCAN+rVV10": 7.22, "HSE06-D3(BJ)": 7.97}}]}, "structures": {"about": "Positions in Å of the reacting groups and the atoms that hold them, with the vacuum along +z. The minima and saddles are r²SCAN+rVV10's. The slab is periodic in its plane, so two bonded atoms may be printed a cell apart.", "the surface before the step": "O59 2.60 8.41 12.43; O71 4.12 6.89 14.14; Ti73 2.76 8.24 14.35; O81 4.13 9.63 14.43; O84 1.38 6.88 14.42; O89 1.41 9.60 14.63; Sr98 2.79 5.41 16.29; Sr100 2.66 11.05 16.29; Sr101 5.60 8.21 16.29; Sr104 -0.04 8.35 16.29; O106 3.07 7.94 16.39; H112 2.57 8.44 17.11", "the surface after the step": "O59 2.59 8.42 12.43; O71 4.11 6.89 14.12; Ti73 2.76 8.25 14.29; O81 4.12 9.61 14.48; O84 1.40 6.88 14.47; O89 1.41 9.59 14.63; Sr98 2.79 5.41 16.28; Sr100 2.62 10.99 16.37; Sr101 5.60 8.22 16.28; Sr104 0.02 8.38 16.37; F121 3.07 7.93 16.36"}, "notes_on_the_results": {"doubts": ["This slab is the plain cut of the crystal's low-temperature form, and leaves out any reconstruction of the real face. Its octahedra have turned to tilt mainly about an axis in the plane, unlike the bare slab's. Its indices are the cubic cell's."]}, "run_times": ["search for the step's paths with the learned potential PET-MAD and D3(BJ), 2 runs (122 atoms): 8,065 to 18,377 s each on 16 vCPUs (AMD EPYC).", "starts for a second search with the learned potential PET-MAD and D3(BJ), 2 runs (122 atoms): 552 to 626 s each on 8 vCPUs (AMD EPYC).", "searches for saddles and their ends with a learned potential, and not DFT, 2 runs (122 atoms): 133 to 180 s each on one shared H100.", "search for the lowest product with the learned potential PET-MAD and D3(BJ) (122 atoms): 510 s on 16 vCPUs (AMD EPYC).", "r²SCAN+rVV10 relaxation in our DFT code, with the learned potential PET-MAD choosing the steps, 6 runs (119 to 120 atoms): 119 to 258 s each on 16 vCPUs (Intel Xeon).", "r²SCAN+rVV10 single point in our DFT code, with a search for lower electronic states, 6 runs (119 to 120 atoms): 178 to 810 s each on 16 vCPUs (AMD EPYC, Intel Xeon).", "r²SCAN+rVV10 relaxation of a molecule in our DFT code, with the learned potential PET-MAD choosing the steps, 2 runs (2 to 3 atoms): 11 to 20 s each on 8 vCPUs (AMD EPYC, Intel Xeon).", "r²SCAN+rVV10 single point of a molecule in our DFT code, with a search for lower electronic states, 4 runs (2 to 3 atoms): 13 to 39 s each on 8 vCPUs (AMD EPYC, Intel Xeon).", "first guesses at the step's saddles with the learned potential PET-MAD and D3(BJ) (122 atoms): 512 s on 16 vCPUs (AMD EPYC).", "relaxations with a learned potential, and not DFT (119 atoms): 27 s on one shared H100.", "checks of the proposed structures with the learned potential PET-MAD and D3(BJ) (122 atoms): 51 s on 8 vCPUs (Intel Xeon).", "relaxations with the learned potential PET-MAD and D3(BJ) (119 atoms): 67 s on 8 vCPUs (AMD EPYC).", "rev-vdW-DF2 single point of a molecule in our DFT code, with a search for lower electronic states, 2 runs (2 to 3 atoms): 9 to 17 s each on 8 vCPUs (AMD EPYC, Intel Xeon).", "RPBE single point of a molecule in our DFT code, with a search for lower electronic states, 2 runs (2 to 3 atoms): 6 s each on 8 vCPUs (AMD EPYC).", "HSE06-D3(BJ) single point of a molecule in our DFT code, with a search for lower electronic states, 2 runs (2 to 3 atoms): 11 to 12 s each on 8 vCPUs (AMD EPYC).", "ωB97M-V single point of a molecule in our DFT code, with a search for lower electronic states, 2 runs (2 to 3 atoms): 30 to 31 s each on 8 vCPUs (AMD EPYC).", "rev-vdW-DF2 single point in our DFT code, with a search for lower electronic states, 2 runs (119 to 120 atoms): 153 to 443 s each on 16 vCPUs (Intel Xeon).", "RPBE single point in our DFT code, with a search for lower electronic states, 2 runs (119 to 120 atoms): 133 to 177 s each on 16 vCPUs (AMD EPYC, Intel Xeon).", "HSE06-D3(BJ) single point in our DFT code, with a search for lower electronic states, 2 runs (119 to 120 atoms): 1,374 to 2,484 s each on 16 vCPUs (Intel Xeon, Intel Xeon Platinum 8488C).", "a run of our DFT code that needed more memory, 2 runs (119 to 120 atoms): 1,158 to 3,024 s each on 16 vCPUs (AMD EPYC, Intel Xeon).", "ωB97M-V single point in our DFT code, with a search for lower electronic states (120 atoms): 111 s on one H100.", "r²SCAN+rVV10 single point in our DFT code, with a search for lower electronic states, 2 runs (119 to 120 atoms): 554 to 853 s each on 32 vCPUs (Intel Xeon).", "ωB97M-V single point in our DFT code, with a search for lower electronic states (119 atoms): 4,914 s on 32 vCPUs (Intel Xeon).", "r²SCAN+rVV10 force constants by finite differences in our DFT code, 2 runs (119 to 120 atoms): 936 to 1,494 s each on 16 vCPUs (AMD EPYC, Intel Xeon).", "r²SCAN+rVV10 force constants by finite differences in our DFT code, 2 runs (2 to 3 atoms): 25 to 35 s each on 8 vCPUs (AMD EPYC)."]}